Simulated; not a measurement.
{"formula": "CsSrNbSe4", "space_group": "P2_1/m", "property": "refractive index and optical absorption", "method": {"name": "r²SCAN+rVV10 by independent particles, moved to HSE06's gap, without excitons, local fields, phonons or spin–orbit coupling", "program": "dft", "known_error": "In our tests on 54 crystals with direct gaps over 1.2 eV, it missed the refractive index measured below the gap by 3% on average, while Abbe numbers were about a quarter too high, and absorption near the edge was often only half the measured."}, "notes": ["The onsets share the error of HSE06's gap. In our tests on 150 semiconductors to which it gave 1 to 4 eV, HSE06 missed the measured gap by 0.3 eV on average, and was up to about 1 eV too narrow in ionic ones.", "Coordinates of k are in the reciprocal axes of the conventional cell.", "The remaining notes are on the crystal's structure and ground state.", "The gap in r²SCAN+rVV10 is typically 20 to 30% too narrow, by our tests."], "structure": {"cell": {"a": 7.09, "b": 7.216, "c": 9.826, "beta": 108.8}, "sites": [["Cs", "2e", 0.2236, 0.25, 0.4326], ["Sr", "2e", 0.2712, 0.25, 0.9549], ["Nb", "2e", 0.7038, 0.25, 0.8196], ["Se", "2e", 0.9026, 0.25, 0.0672], ["Se", "2e", 0.9061, 0.25, 0.6656], ["Se", "4f", 0.4815, 0.5104, 0.7757]], "relaxed_in": "r²SCAN+rVV10", "starting_structure": "a calculated one from the Alexandria database"}, "values": {"refractive_index_at_long_wavelengths": 2.33, "electronic_permittivity": 5.41, "refractive_index_at_589_nm": 2.55, "refractive_index_at_589_nm_by_polarisation": {"nearly perpendicular to the ab plane": 2.48, "at 4° from a": 2.58, "along b": 2.59}, "birefringence_at_long_wavelengths": 0.071, "birefringence_at_589_nm": 0.119, "abbe_number": null, "onset_of_direct_absorption_at_1_per_μm_eV": 2.76, "onset_above_band_gap_eV": 0.3, "onset_of_direct_absorption_at_10_per_μm_eV": 2.91, "direct_absorption_at_589_nm_per_μm": 0, "efficiency_of_an_ideal_solar_cell_0.5_μm_thick_by_direct_absorption_percent": 7.2}, "ground_state": {"method": "r²SCAN+rVV10", "program": "dft", "energy_above_hull_meV_per_atom": 20, "magnetic_order": "none"}, "notes_on_the_results": {"notes": ["Every transition is moved up by 0.50 eV, which makes the least direct gap 2.53 eV, as in HSE06. The band gap in HSE06 is 2.46 eV, and without phonons nothing is absorbed between the two.", "The transition across r²SCAN+rVV10's least direct gap, at a point near k = (0.16, 0, 0.02), is forbidden or nearly so: its Kane energy 2|p|²/m is under 0.01 eV. The first transition at that point whose mean Kane energy is 1 eV or more lies 0.46 eV higher.", "Some polarisation reaches 1 per μm at 2.74 eV, and at 3.01 eV all of them do, a spread of 0.27 eV. The first polarisation lies along b and the last at 42° from a, 90° apart.", "Up to 10 eV, the mean ε₂, smoothed by 0.1 eV, has peaks of 6.1 at 3.5 eV, 6.9 at 4.5 eV and 5.2 at 6.3 eV.", "The mean index rises by 0.2632 from 656 to 486 nm, for an Abbe number of 5.9, which doesn't count, since the crystal absorbs at or near those wavelengths.", "Sunlight (AM1.5G) offers 6.7 mA/cm² above the band gap of 2.46 eV, of which a film 500 nm thick on a mirror, with no reflection at its front, absorbs 3.6 by direct transitions. With only the radiative loss of a perfect absorber with that gap, a film's efficiency would be 7.2%."]}, "run_times": {"this_property": ["HSE06 single point with band energies (14 atoms, 24 k-points, bands at 6 k-points): 43 s on 16 vCPUs (Intel Xeon).", "r²SCAN+rVV10 single point with independent-particle optics (14 atoms, 36 k-points, 198 bands, k·p interpolation between the k-points): 2.8 min on 4 vCPUs (Intel Xeon).", "r²SCAN+rVV10 single point with independent-particle optics (14 atoms, 36 k-points, 1 k-point for the optics, 49 empty bands): 73 s on 4 vCPUs (Intel Xeon).", "Together these used 28 vCPU-minutes."]}}